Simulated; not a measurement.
{"formula": "MnPdCu14", "space_group": "Amm2", "property": "Bader charges", "method": {"name": "r²SCAN, with Bader's analysis of the density", "program": "our DFT code", "known_error": "In our tests on over 100 crystals, our DFT code's and VASP's mean charges of an element differed by 0.01 e in the median, and by about 0.3 e at most, in perchlorates, where our DFT code's match a calculation with all the electrons."}, "notes": ["Sites are numbered by element in the order of the structure's list, and are given only where an element's atoms differ by 0.05 e or more.", "A Bader charge is not an oxidation state: in a salt it's usually smaller, and in an alloy it also counts how the atoms share the space.", "Our own script averages the atoms' charges, and gives any maximum of the density on a bond between two like atoms of a non-metal or metalloid to those atoms.", "Electrons between the atoms, as in an electride, count as an atom's unless the density has a maximum there.", "The remaining notes are on the crystal's structure and ground state.", "r²SCAN can give a metal moments that are too large, or that the real one lacks, and can choose the wrong order."], "values": {"mean_charges_e": {"Mn": 0.74, "Pd": -0.55, "Cu": -0.01}, "charges_of_unlike_sites_e": {"Cu1": 0.0, "Cu2": -0.02, "Cu3": -0.04, "Cu4": 0.04, "Cu5": -0.05, "Cu6": 0.0, "Cu7": -0.02}, "mean_basin_volumes_Å3": {"Mn": 10.8, "Pd": 15.8, "Cu": 11.7}}, "structure": {"cell": {"a": 8.4, "b": 5.119, "c": 8.875}, "sites": [["Mn", "2a", 0, 0, 0], ["Pd", "2a", 0, 0, 0.4989], ["Cu", "2b", 0.5, 0, 0.1635], ["Cu", "2b", 0.5, 0, 0.6641], ["Cu", "4c", 0.2525, 0, 0.8285], ["Cu", "4c", 0.2534, 0, 0.3275], ["Cu", "4d", 0, 0.2487, 0.7484], ["Cu", "4e", 0.5, 0.2497, 0.912], ["Cu", "8f", 0.2583, 0.2493, 0.0804]], "relaxed_in": "r²SCAN", "starting_structure": "a calculated one from the Alexandria database"}, "ground_state": {"method": "r²SCAN", "program": "our DFT code", "energy_above_hull_meV_per_atom": 46, "magnetic_order": "antiferromagnetic"}, "run_times": {"this_property": ["Our DFT code, r²SCAN single point with Bader charges (32 atoms, 576 k-points, spin-polarised): 11 min on 16 vCPUs (AMD EPYC)."]}}